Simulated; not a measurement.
{"formula": "ZrTiSe4", "space_group": "P2/m", "property": "relaxed structure and formation energy", "method": {"name": "r²SCAN+rVV10", "program": "dft", "known_error": "On layered crystals in our tests, it missed measured formation enthalpies by 0.08 eV per atom and volumes by 1.9% on average. Its competing phases and elements may have used any of our builds. Put on one zero, their energies agreed within 0.13 meV per atom in nine of ten, but about one magnetic run in fifty ended in another state."}, "notes": ["A learned potential took the relaxation's first steps, and DFT finished it. No distortion of lower symmetry was looked for, except any that an order of spins or orbitals brings, so the crystal may be unstable against one.", "The hull is built from a list of measured and predicted phases of these elements, in the same method. Most of those were relaxed by a learned potential and then loosely by DFT, which in a few left the potential's cell as it was.", "In our tests the cohesive energies of 22 transition metals missed by 0.4 eV per atom on average, and a compound carries its elements' errors in proportion.", "A label such as Se1 counts that element's sites, in the structure's order.", "The formation energy is relative to ω-Zr (lower in r²SCAN+rVV10 than its usual form), ω-Ti (lower in r²SCAN+rVV10 than its usual form) and trigonal Se.", "Our list of phases has no other structure of this formula, so none was compared."], "caution": "Some of these results are doubtful; see the notes after them.", "structure": {"cell": {"a": 6.37, "b": 3.675, "c": 6.113, "beta": 90.06}, "sites": [["Zr", "1a", 0, 0, 0], ["Ti", "1e", 0.5, 0.5, 0], ["Se", "2m", 0.3456, 0, 0.248], ["Se", "2n", 0.1787, 0.5, 0.7436]], "relaxed_in": "r²SCAN+rVV10", "before_relaxation": {"source": "a calculated one from the Materials Project", "space_group": "P2/m", "cell": {"a": 6.398, "b": 3.679, "c": 6.661, "beta": 90.21}, "sites": [["Zr", "1a", 0, 0, 0], ["Ti", "1e", 0.5, 0.5, 0], ["Se", "2m", 0.3464, 0, 0.2306], ["Se", "2n", 0.1786, 0.5, 0.7609]]}}, "values": {"formation_energy_eV_per_atom": -1.417, "energy_above_hull_meV_per_atom": 20, "cohesive_energy_eV_per_atom": 5.03, "band_gap_eV": 0.0, "states_at_fermi_level_per_eV_per_atom": 0.03, "unenhanced_sommerfeld_coefficient_mJ_per_K2_per_mol_of_atoms": 0.06, "density_g_per_cm3": 5.28, "volume_Å3_per_atom": 23.85, "magnetic_order": "none", "dimensions_of_bonding": 2, "is_polar": false, "nearest_neighbours_Å": {"Ti–Se": 2.58, "Zr–Se": 2.67}, "neighbours": {"Zr": "6 Se at 2.67 Å [ZrSe₆ octahedron, angles 87 to 93°]", "Ti": "6 Se at 2.58 Å [TiSe₆ octahedron, angles 87 to 93°]", "Se1": "2 Ti at 2.58 Å and 1 Zr at 2.67 Å", "Se2": "1 Ti at 2.58 Å and 2 Zr at 2.67 Å"}, "shortest_distances_of_other_pairs_Å": {"Zr–Zr": 3.67, "Ti–Ti": 3.67, "Zr–Ti": 3.68}, "lowest_mixture_of_other_formulas": [{"formula": "TiSe2", "space_group": "P-3m1", "share_of_atoms": 0.5, "formation_energy_eV_per_atom": -1.304, "structure_is_from": "the Materials Project"}, {"formula": "ZrSe2", "space_group": "P-3m1", "share_of_atoms": 0.5, "formation_energy_eV_per_atom": -1.57, "structure_is_from": "the Materials Project"}], "energy_above_that_mixture_meV_per_atom": 20}, "measured": ["Measured: volume 23.13 Å³/atom (diffraction)."], "notes_on_the_results": {"notes": ["The states at the Fermi level are averaged over about 0.1 eV. Its bands overlap so little that this average may be what gives it most of them, so they and the Sommerfeld coefficient are only rough.", "Through its 6 Se, Zr shares edges with 2 Zr and 4 Ti. Through its 6 Se, Ti shares edges with 4 Zr and 2 Ti.", "The strongest bonds, judged by their lengths, form layers, and the shortest contact between those is Se–Se at 3.65 Å.", "No lower state came from starting with parallel spins.", "Any gap is under 0.05 eV, as the valence and conduction bands touch or nearly do. They are at most 0.04 eV apart.", "Its bands, in r²SCAN+rVV10, touch or overlap only slightly, and that functional can close a real gap."]}, "run_times": {"relaxation_and_ground_state": ["r²SCAN+rVV10 single point, 4 runs (6 atoms): from 7 s (216 k-points, light settings) to 15 s (216 k-points, spin-polarised, light settings) on 4 vCPUs, summing to 49 s.", "r²SCAN+rVV10 relaxation (6 atoms, 224 k-points, 7 steps): 51 s on 4 vCPUs (Intel Xeon Platinum 8259CL).", "r²SCAN+rVV10 relaxation (6 atoms, 576 k-points, 4 steps): 4 s on one H100 GPU.", "r²SCAN+rVV10 single point with band energies, 2 runs (6 atoms, 288 k-points): 9 s (bands at 436 k-points) and 16 s (bands at 1,422 k-points) on 16 vCPUs (AMD EPYC).", "r²SCAN+rVV10 single point with band energies (6 atoms, 288 k-points, bands at 25 k-points): 16 s on 4 vCPUs (Intel Xeon Platinum 8259CL).", "Together these used 14 vCPU-minutes and 4 s of an H100."]}}